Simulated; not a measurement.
{"formula": "Ca13Mg2", "space_group": "P-1", "property": "orbital make-up of the electronic states", "method": {"name": "r²SCAN, with Löwdin's projections of the states", "program": "our DFT code", "known_error": "In our tests on 61 crystals, our DFT code and VASP agreed within 0.05 eV on a centre and 1 point on a share nine times in ten, but another choice of orbitals often changes a share by 10 to 60% of itself, and typically moves a centre by 0.1 eV, or by 0.3 for an early metal's d and 0.7 for a metal's p."}, "notes": ["Our DFT code projects the states on free atoms' orbitals, made orthogonal by Löwdin's method, and our own script averages over energy, so counts and shares are approximate.", "Densities of states are of both spins, and are converged to about 5%, except beside narrow peaks and in dips. Those at the Fermi level are averaged over about 0.1 eV, so beside a steep edge they take in its tail.", "The rest of the states lies in shells that aren't named, such as most elements' outer s, or in no orbital, as between the atoms. Most metals' empty p shells aren't projected on, so their neighbours' counts and shares take in part of that weight.", "The empty d shell of Ca is projected on for the shares, and not for the counts.", "The d shell of Ca is wide enough to take in part of the neighbours' states, so its weight at the Fermi level can be too high."], "values": {"states_at_the_fermi_level_per_eV_per_atom": 1.13, "mean_states_per_eV_per_atom_in_ranges_from_the_fermi_level": {"−1.5 to 0 eV": 0.74, "−0.3 to 0 eV": 1.05, "0 to 0.3 eV": 1.1, "0 to 1.5 eV": 1.33}, "shares_at_the_fermi_level_percent": {"Ca 3d": 67, "the rest": 33}, "states_at_the_fermi_level_per_eV_per_atom_of_its_element": {"Ca 3d": 0.88}}, "structure": {"cell": {"a": 6.865, "b": 9.03, "c": 10.614, "alpha": 70.14, "beta": 77.06, "gamma": 81.83}, "sites": [["Ca", "1a", 0, 0, 0], ["Ca", "2i", 0.0406, 0.4151, 0.7077], ["Ca", "2i", 0.2105, 0.1805, 0.2299], ["Ca", "2i", 0.2593, 0.5988, 0.9378], ["Ca", "2i", 0.2872, 1.0056, 0.6456], ["Ca", "2i", 0.4342, 0.3921, 0.4045], ["Ca", "2i", 0.478, 0.7991, 0.1498], ["Mg", "2i", 0.1456, 0.7883, 0.4642]], "relaxed_in": "r²SCAN", "starting_structure": "a calculated one from the Alexandria database"}, "ground_state": {"method": "r²SCAN", "program": "our DFT code", "energy_above_hull_meV_per_atom": 31, "magnetic_order": "none"}, "notes_on_the_results": {"notes": ["This analysis names no shell of its elements.", "Within 1.5 eV of the Fermi level the density of states, per eV and atom and averaged over about 0.1 eV, is highest (1.58) at +0.70 eV. Within 1.5 eV of the Fermi level it is lowest (0.53) at the lower end of that range."]}, "run_times": {"this_property": ["Our DFT code, r²SCAN single point with density of states (15 atoms, 120 k-points, 560-point k-mesh for the density of states): 2.9 min on 16 vCPUs (AMD EPYC)."]}}